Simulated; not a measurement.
{"formula": "Rb2MnP2S6", "space_group": "P2_1/c", "property": "magnetic ordering temperature, exchange couplings and magnons", "method": {"name": "r²SCAN+rVV10 fit to collinear orders' energies, with a classical Monte Carlo", "program": "The DFT code and UppASD 6.0.2", "known_error": "On insulators in our tests, it came within a quarter of the measured ordering temperature for 8 of 17, and was mostly too high."}, "notes": ["These values belong to the calculated collinear order, which may well not be the real one, and another order would have others.", "The couplings are from the energies of collinear orders, with the relaxed crystal held. 13 runs were made, in cells of up to 44 atoms. The k-meshes have 9 to 18 points.", "The Curie–Weiss temperature is much rougher than an ordering temperature, and can have the wrong sign where couplings compete.", "A coupling's neighbours are the number of such pairs that an atom of its first site has, on average.", "With the same couplings, quantum spins S would have mean-field and Curie–Weiss temperatures (S + 1)/S times as large as these classical ones.", "For Cr, Mn, Fe and Ni, r²SCAN's couplings are about 1.2 to 2.2 times too strong (judging by Alaei et al., arXiv:2504.15764). Classical spins order too low, which partly hides that in the temperature.", "The remaining notes are on the crystal's structure and ground state.", "Without a U, the gap in r²SCAN+rVV10 of a compound with moments on an open d shell can be several times too narrow.", "r²SCAN+rVV10 can choose the wrong magnetic order, or give one to a crystal that really has none."], "caution": "Some of these results are doubtful; see the notes after them.", "values": {"neel_temperature_K": 7.0, "mean_field_temperature_K": 29, "curie_weiss_temperature_K": -30, "model_keeps_the_order": null, "magnon_bandwidth_meV": null, "mean_spins_with_what_they_induce_μB": {"Mn": 5.0}, "chief_couplings": [{"pair": "Mn–Mn", "distance_Å": 6.12, "neighbours": 2, "spins": "opposed", "J_meV": -3.45}, {"pair": "Mn–Mn", "distance_Å": 7.48, "neighbours": 2, "spins": "opposed", "J_meV": -0.3}, {"pair": "Mn–Mn", "distance_Å": 7.59, "neighbours": 4, "spins": "parallel", "J_meV": -0.02}, {"pair": "Mn–Mn", "distance_Å": 8.0, "neighbours": 4, "spins": "opposed", "J_meV": -0.02}, {"pair": "Mn–Mn", "distance_Å": 8.99, "neighbours": 2, "spins": "parallel", "J_meV": -0.03}]}, "structure": {"cell": {"a": 6.124, "b": 12.239, "c": 8.991, "beta": 124.55}, "sites": [["Rb", "4e", 0.2949, 0.1745, 0.5244], ["Mn", "2a", 0, 0, 0], ["P", "4e", 0.3423, 0.5408, 0.3728], ["S", "4e", 0.0443, 0.0698, 0.7451], ["S", "4e", 0.2235, 0.6689, 0.4534], ["S", "4e", 0.4727, 0.0774, 0.2481]], "relaxed_in": "r²SCAN+rVV10", "starting_structure": "a measured one from the Crystallography Open Database"}, "ground_state": {"method": "r²SCAN+rVV10", "program": "dft", "energy_above_hull_meV_per_atom": 0, "magnetic_order": "antiferromagnetic"}, "notes_on_the_results": {"notes": ["They are fitted to E = −Σ J e·e over pairs of unit vectors, so a positive J favours parallel spins. There are 5 couplings, out to 9.0 Å, which take in those of longer bonds. The fit misses the energies by 0.02 meV per spin, where those energies span 7.6 meV per spin.", "All of one atom's couplings add up to: Mn +7.43 meV. In such a sum each counts as positive where it favours this order. In the model, parallel spins lie 7.6 meV per spin above this order, with the structure held.", "Cooled in UppASD, the model ends in a spiral or canted state, 0.01 meV per spin below this order. That gain is 0.1% of the cooled state's energy. In that state the Mn–Mn pairs at 7.59 Å that are parallel in this order have a mean cosine of −0.99, and the Mn–Mn pairs at 8.00 Å that are opposed in this order have a mean cosine of +0.99. The gain is under twice what the fit misses its own energies by, so it doesn't show which state is really lower.", "In a classical Monte Carlo (UppASD) the cooled state orders at 7.0 K, against 29 K in mean field. That state isn't the collinear order that was calculated, but is nearly level with it and has no net moment either, so its temperatures are taken for the crystal's. In one direction its order has next to no stiffness, since its layers or chains are hardly coupled or since couplings cancel, and a lone layer or chain of such spins never quite orders. So the Monte Carlo's figure is only an estimate: the temperature at which the order spreads across the finite sample that was simulated, or across one of its layers. Whether and where the real crystal orders would depend on its anisotropy and on quantum fluctuations, which are left out."]}, "run_times": {"this_property": ["r²SCAN+rVV10 single point, 13 runs (spin-polarised): from 12 s (22 atoms, 18 k-points) to 27 s (44 atoms, 12 k-points) on 16 vCPUs (AMD EPYC), summing to 4.0 min.", "UppASD, classical Heisenberg Monte Carlo temperature scan with the model's ground state and spin waves (4 spins and 28 couplings per cell, supercells of some thousands of spins): 35 s on 16 vCPUs (Intel Xeon).", "Together these used 74 vCPU-minutes."]}}